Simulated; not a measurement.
{"material": "amorphous Ge₃₉Ga₂₁Se₄₀", "family": "selector and phase-change alloys", "design": {"base": "Se", "second": "Ge", "second_percent": 39, "third": "Ga", "third_percent": 21, "fourth": null, "fourth_percent": 0}, "nominal_atomic_percent": {"Ga": 21.0, "Ge": 39.0, "Se": 40.0}, "method": "One cell of this glass, which learned potentials quenched from the melt and DFT then relaxed. One cell's values scatter about the glass's. The melts were cooled under a load, which was chosen to bring six trial glasses near their measured densities. So fast a quench leaves more disorder than a real glass has, and the composition may really crystallise or unmix. VASP then calculated the cells in r²SCAN+rVV10 at one k-point, without spin. A cell counts as relaxed if no force is over 0.15 eV/Å. A learned potential proposes how the ions follow a strain or a field, and directions in which it slides are pinned. That can leave one cell's modulus a fifth too high. The moduli are Voigt's averages, an upper bound. Neighbours are counted within 0.4 Å of the sum of their covalent radii but not across four-membered rings, and their means are over the atoms. The mean bond length averages each kind of bond's median. The formation energy is from the elements' crystals and molecules, whose runs had their own cutoff and k-meshes, with no correction. The electrons' responses are plain r²SCAN's. The spectrum is of independent electrons on a finer mesh, with the empty bands raised by HSE06's shift. Tauc's line is fitted where α is 100,000 to 400,000 per cm. The index is at 1550 nm, from that spectrum alone. The index leaves out the defects' absorption, below the Tauc gap or under 0.25 eV in r²SCAN. A nearly gapless cell's index can be a fifth from the others'.", "check_against_measurements": {"summary": "Against measurements on chalcogenide films and glasses, this method's mean error, and its root-mean-square error in a change, were: density 3% low and 4% (32 cases, and 1 with no value); Young's modulus 14% low and 20% (32 cases); index 7% high and 11% (18 cases); dielectric constant κ 4% high and 24% (8 cases, and 2 with no value); Tauc gap 22% low and 29% (27 cases). Over amorphous materials of all sorts, they were 1% high and 2% for 50 bond lengths, and 1% high and 13% for 53 coordination numbers. Between like materials the Tauc gap did no better than predicting no change. There were too few cases to judge dielectric constant κ. No formation energy or thermal conductivity was compared.", "properties": {"density": {"bar": "met", "least_change_taken_as_resolved": "10%"}, "Young's modulus": {"bar": "missed, with an error in a change of 20%, against a bar of 13% and 44% for predicting no change", "least_change_taken_as_resolved": "22%"}, "refractive index": {"bar": "missed, with an error in a change of 11%, against a bar of 3.5% and 22% for predicting no change", "least_change_taken_as_resolved": "13%"}, "mean bond length": {"bar": "missed, with an error in a change of 2.7% among films, against a bar of 2% and 22% for predicting no change", "least_change_taken_as_resolved": "4%"}, "mean coordination number": {"bar": "missed, with an error in a change of 13% (15% among films), against a bar of 10% and 69% for predicting no change", "least_change_taken_as_resolved": "17%"}}, "failed": {"Tauc gap, between like materials": "an error in a change of 29%, against a bar of 9% and 24% for predicting no change"}}, "atoms_in_the_cell": {"Ga": 20, "Ge": 38, "Se": 39}, "density_g_per_cm3": 4.98, "youngs_modulus_gpa": 50.12, "mean_coordination": 3.443, "mean_bond_length_angstrom": 2.488, "formation_energy_ev_per_atom": -0.228, "static_dielectric_constant": 17.722, "refractive_index": 3.77, "tauc_gap_ev": 0.888, "bulk_modulus_gpa": 33.947, "shear_modulus_gpa": 19.985, "electronic_dielectric_constant": 11.501, "hse06_gap_between_levels_at_gamma_ev": 0.924, "failures": [], "structure_from_the_learned_potential": {"cubic_cell_side_angstrom": 13.446, "positions_angstrom": {"Ga": [[11.196, 2.139, 12.731], [13.383, 12.581, 5.698], [2.668, 5.674, 8.8], [9.887, 11.908, 7.381], [3.482, 10.903, 10.707], [9.094, 1.212, 9.727], [7.758, 7.003, 4.767], [5.249, 12.932, 2.085], [5.481, 6.833, 11.813], [11.305, 1.379, 5.072], [3.114, 2.676, 1.24], [11.081, 8.037, 9.64], [4.29, 12.998, 8.345], [11.772, 11.646, 10.909], [7.803, 3.191, 4.841], [5.646, 7.287, 8.233], [8.92, 0.805, 2.208], [0.882, 9.966, 13.03], [3.792, 4.473, 4.757], [1.536, 1.21, 3.725]], "Ge": [[10.025, 6.162, 1.952], [12.416, 6.56, 2.243], [0.692, 5.56, 0.808], [5.961, 8.669, 1.233], [5.493, 3.206, 1.721], [0.709, 2.889, 6.951], [7.8, 10.806, 3.888], [6.499, 8.692, 3.577], [7.789, 11.534, 13.169], [6.646, 5.412, 1.513], [3.845, 11.279, 5.181], [0.596, 12.533, 10.435], [12.01, 9.584, 4.603], [9.65, 5.044, 7.893], [13.392, 6.538, 12.082], [12.477, 7.082, 4.677], [2.894, 4.001, 6.988], [4.007, 2.042, 8.16], [8.974, 5.101, 3.898], [10.73, 5.519, 5.642], [3.531, 8.418, 10.768], [4.928, 0.971, 11.87], [7.977, 8.995, 13.336], [7.601, 8.784, 8.682], [9.754, 10.389, 5.464], [10.552, 3.223, 9.358], [7.519, 4.09, 7.118], [4.629, 6.701, 0.644], [11.282, 7.812, 12.044], [0.694, 1.529, 10.572], [2.418, 7.135, 1.577], [9.211, 6.881, 13.184], [3.023, 6.743, 3.957], [0.426, 5.452, 9.866], [1.806, 3.776, 12.851], [6.051, 3.225, 8.931], [13.015, 3.201, 9.152], [12.131, 9.079, 2.148]], "Se": [[6.013, 12.515, 4.31], [10.52, 2.409, 1.551], [12.695, 6.919, 8.303], [7.462, 5.284, 12.584], [11.854, 10.179, 12.984], [12.723, 0.094, 3.508], [7.044, 2.246, 10.895], [9.142, 8.265, 6.377], [1.251, 6.765, 5.589], [10.433, 10.434, 9.339], [1.894, 3.528, 3.269], [1.813, 9.468, 1.694], [9.681, 8.536, 2.52], [8.937, 1.001, 4.669], [12.371, 3.522, 5.291], [0.424, 10.332, 5.916], [11.734, 0.129, 7.192], [6.767, 1.178, 1.053], [8.078, 13.249, 8.144], [5.123, 11.064, 7.244], [0.199, 1.777, 12.939], [6.651, 8.871, 11.192], [2.898, 0.221, 1.935], [9.049, 11.815, 1.957], [5.396, 12.435, 10.495], [4.995, 5.323, 9.854], [4.387, 8.732, 4.806], [10.271, 0.11, 11.646], [2.08, 11.731, 8.737], [1.039, 8.558, 11.11], [3.09, 2.221, 10.444], [5.367, 11.057, 0.546], [1.96, 12.053, 12.389], [3.27, 8.012, 8.307], [5.482, 2.743, 4.121], [1.786, 0.688, 6.093], [8.95, 6.757, 9.487], [10.698, 4.15, 11.562], [6.034, 5.837, 6.25]]}}, "structure_relaxed_by_dft": {"cubic_cell_side_angstrom": 13.411, "positions_angstrom": {"Ga": [[11.212, 2.167, 12.718], [0.177, 12.459, 5.736], [2.635, 5.618, 8.741], [9.941, 11.951, 7.289], [3.462, 10.874, 10.673], [9.118, 1.273, 9.717], [7.707, 7.011, 4.801], [5.301, 12.961, 2.059], [5.462, 6.769, 11.814], [11.364, 1.367, 5.095], [3.108, 2.732, 1.215], [10.977, 8.026, 9.595], [4.282, 12.965, 8.283], [11.718, 11.624, 10.78], [7.806, 3.165, 4.853], [5.582, 7.323, 8.179], [8.943, 0.851, 2.202], [0.804, 9.983, 13.007], [3.655, 4.325, 4.788], [1.681, 1.029, 3.684]], "Ge": [[10.041, 6.236, 2.03], [12.411, 6.75, 2.301], [0.595, 5.594, 0.841], [5.9, 8.667, 1.267], [5.493, 3.278, 1.742], [0.547, 2.54, 6.836], [7.772, 10.804, 3.879], [6.421, 8.674, 3.618], [7.831, 11.458, 13.093], [6.709, 5.482, 1.567], [3.742, 11.294, 4.927], [0.549, 12.543, 10.33], [12.032, 9.492, 4.637], [9.591, 5.027, 7.934], [13.335, 6.586, 12.067], [12.443, 7.004, 4.776], [2.649, 3.886, 6.975], [3.911, 2.028, 8.155], [8.95, 5.128, 3.939], [10.689, 5.46, 5.715], [3.469, 8.383, 10.754], [4.929, 0.852, 11.84], [7.945, 8.94, 13.396], [7.507, 8.883, 8.62], [9.748, 10.382, 5.414], [10.576, 3.278, 9.417], [7.492, 4.053, 7.13], [4.601, 6.661, 0.657], [11.22, 7.817, 11.993], [0.637, 1.582, 10.483], [2.39, 7.094, 1.59], [9.203, 6.871, 13.222], [3.009, 6.608, 3.953], [0.408, 5.492, 9.882], [1.79, 3.879, 12.8], [5.976, 3.206, 8.882], [13.018, 3.307, 9.026], [12.16, 9.288, 2.154]], "Se": [[6.031, 12.575, 4.297], [10.578, 2.435, 1.585], [12.654, 6.97, 8.289], [7.472, 5.231, 12.613], [11.72, 10.215, 12.81], [12.796, 0.003, 3.578], [6.986, 2.262, 10.852], [9.047, 8.308, 6.429], [1.271, 6.619, 5.63], [10.339, 10.422, 9.26], [1.805, 3.368, 3.27], [1.788, 9.464, 1.704], [9.635, 8.633, 2.523], [8.972, 0.968, 4.661], [12.264, 3.581, 5.263], [0.411, 10.17, 6.088], [11.874, 0.096, 7.2], [6.779, 1.271, 1.032], [8.127, 13.276, 8.115], [4.946, 11.022, 7.095], [0.253, 1.811, 12.887], [6.65, 8.79, 11.211], [2.97, 0.241, 1.745], [9.048, 11.816, 1.93], [5.434, 12.322, 10.404], [4.98, 5.321, 9.796], [4.304, 8.515, 4.844], [10.27, 0.155, 11.623], [2.072, 11.693, 8.691], [1.0, 8.604, 11.054], [3.075, 2.167, 10.483], [5.384, 11.079, 0.518], [1.902, 12.053, 12.312], [3.174, 7.984, 8.271], [5.462, 2.723, 4.134], [2.379, 0.131, 5.777], [8.829, 6.758, 9.452], [10.659, 4.206, 11.633], [6.005, 5.804, 6.253]]}}, "run_times": ["melt and quench on a learned NEP in LAMMPS, and an anneal on PET-MAD-S 1.6, 6 runs (97 to 103 atoms): 944 to 1,735 s each on 4 vCPUs (AMD EPYC).", "r²SCAN+rVV10 relaxation in VASP, 6 runs (97 to 103 atoms): 313 to 1,124 s each on 16 vCPUs (AMD EPYC, Intel Xeon).", "r²SCAN response to a field in VASP, 4 runs (97 to 103 atoms): 1,464 to 2,735 s each on 16 vCPUs (AMD EPYC, Intel Xeon).", "r²SCAN+rVV10 force constants in VASP, 4 runs (97 to 103 atoms): 443 to 737 s each on 16 vCPUs (AMD EPYC).", "r²SCAN+rVV10 elastic constants in VASP, 6 runs (97 to 103 atoms): 558 to 1,604 s each on 16 vCPUs (AMD EPYC, Intel Xeon).", "HSE06 levels in VASP, 4 runs (97 to 103 atoms): 176 to 242 s each on 16 vCPUs (AMD EPYC).", "r²SCAN optical spectrum in VASP, 4 runs (97 to 103 atoms): 424 to 685 s each on 16 vCPUs (AMD EPYC)."]}